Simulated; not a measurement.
{"formula": "Fe3Co", "space_group": "Fm-3m", "property": "optical response and colour of a metal", "method": {"name": "r²SCAN", "program": "dft", "known_error": "In our tests on 21 metals, its reflectance near 633 nm missed the measured one by 4 percentage points in the median, but by 19 to 28 in copper, TiN and AuAl₂, and in an earlier test by 38 in VN."}, "notes": ["The spectrum is that of independent particles, without local fields or spin–orbit coupling. The free electrons' damping isn't calculated, but taken as 0.1 eV. The transitions between bands are smeared by 0.1 eV, and their lifetimes, which would smooth peaks and dips, are left out.", "A reflectance is a flat surface's at normal incidence, and the colour is that of its mirror reflection in daylight. They and ε are means over polarisations. The film is free-standing and has that mean ε, and the sunlight is AM1.5G. The sphere is far smaller than the wavelength, and a value for a range is a mean over photon energy.", "These are the figures of the magnetic order that is given, and can change much with that order. The plasma energy and colour can be far off if the moments are false.", "The lowest plasmon is taken as the first energy at which ε₁ rises through zero with an ε₂ under 2, or under 5 if that zero is sharp. The strongest peak of energy loss can lie far higher.", "The remaining notes are on the crystal's structure and ground state.", "r²SCAN puts the magnetic metals Cr, Fe and Co too low in energy beside many of their compounds, so one that has been made can seem unstable, most of all where that element is among its competing phases.", "r²SCAN can give a metal moments that are too large, or that the real one lacks, and can choose the wrong order."], "caution": "The crystal's structure or ground state is in some doubt; see the notes after the results.", "structure": {"cell": {"a": 5.676}, "sites": [["Fe", "4a", 0, 0, 0], ["Fe", "8c", 0.25, 0.25, 0.25], ["Co", "4b", 0.5, 0.5, 0.5]], "relaxed_in": "r²SCAN", "starting_structure": "an ordered model of a disordered alloy, made by putting other elements into a structure from the Materials Project or the Crystallography Open Database and relaxing it with the learned potential PET-OMat"}, "values": {"unscreened_plasma_energy_of_free_electrons_eV": 6.42, "lowest_plasmon_eV": 7.05, "interband_onset_eV": null, "reflectance_percent": {"450 nm": 54, "550 nm": 56, "633 nm": 57, "650 nm": 57}, "permittivity_at_633_nm": {"ε1": -1.9, "ε2": 22}, "interband_ε2": {"0.5 eV": 27, "0.75 eV": 23, "1 eV": 22, "1.25 eV": 23, "1.5 eV": 24, "2 eV": 21, "3 eV": 13, "5 eV": 5.9}, "plasmonic_quality_−ε1/ε2_at_633_nm": 0.09, "colour_CIELAB": {"L*": 80, "a*": -1, "b*": 2, "C*": 2}, "sunlight_absorbed_by_an_opaque_piece_percent": 38, "daylight_through_a_10_nm_film_percent": 21, "absorption_of_a_small_sphere_in_water_um2_per_um3": {"400 to 700 nm": 15, "700 to 1350 nm": 5.5}, "mean_interband_ε2_from_800_to_2500_nm": 24}, "ground_state": {"method": "r²SCAN", "program": "dft", "energy_above_hull_meV_per_atom": 17, "magnetic_order": "ferromagnetic"}, "notes_on_the_results": {"notes": ["The mean ε₁ first rises through zero at 3.13 eV, but with an ε₂ of 14 that is too damped to count as a plasmon. The lowest zero that is sharp, or has little loss, is the plasmon at 7.05 eV.", "Up to 8 eV, the mean ε₂ of the transitions between bands has local peaks of 25 at 1.4 eV, 18 at 3.7 eV and 6.7 at 7.7 eV. It is already over 1 at 0.3 eV, the lowest energy that is looked at, so no onset is given. A clear window, in which it stays under 1 just above the plasmon, is looked for only where the plasmon lies under 5 eV.", "The absorption of a small sphere of it in water has no strong, clear peak between 0.5 and 5 eV, but rises to 82 μm² per μm³ by 5 eV. The sphere's plasmon needs ε₁ near −3.5 and a small ε₂.", "The remaining notes are on the crystal's structure and ground state.", "Another structure of this formula, one from the Materials Project in space group P4/mmm, lies 11 meV per atom below the crystal."]}, "run_times": {"this_property": ["r²SCAN single point with independent-particle optics (4 atoms, 17×17×17 k-mesh, 36 empty bands, spin-polarised): 4.5 min on 4 vCPUs (AMD EPYC)."]}}